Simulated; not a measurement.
{"formula": "SrV2O5", "space_group": "Pmmn", "property": "dielectric response", "method": {"name": "r²SCAN+U (U = 1 eV on V) finite displacements for the vibrations and the Born charges, by forces and Berry phases, and HSE06 perturbation theory for the electronic permittivity, at 0 K, in its magnetic order", "program": "dft", "known_error": "In our tests of this method on magnetic insulators in which HSE06 gave a value, most of them with a U, the electronic permittivity was typically 5% from the measured one (12 crystals, whose mean errors reached 10%), and the static one typically 7% (15, many measured at room temperature, whose mean errors reached 21%)."}, "notes": ["Perturbation theory here doesn't take r²SCAN with spin, so the electronic permittivity is HSE06's, on the same structure.", "The indices and the reflectance, at normal incidence, hold well below the gap and above the vibrations, and the polarisability is by Clausius and Mossotti's relation. A single permittivity is a mean over directions, and the single index and the reflectance follow from the mean electronic permittivity. The principal indices are listed lowest first, and the birefringence is their spread.", "Tensors have x along a and y in the plane of a and b, and a Born tensor is that of the atom at its site's listed position, with a row for each direction of the field. An element's sites are numbered in the structure's order.", "The listed frequencies are harmonic, at Γ and transverse, with each degenerate set given once. Stability away from Γ wasn't calculated.", "The remaining notes are on the crystal's structure and ground state.", "r²SCAN+U can choose the wrong magnetic order, or give one to a crystal that really has none.", "A U can give moments to a compound with one d electron that really has none, as it does the metal SrVO₃, and VO₂, whose ions really pair."], "structure": {"origin_choice": 2, "cell": {"a": 3.706, "b": 11.216, "c": 5.135}, "sites": [["Sr", "2a", 0.25, 0.25, 0.1325], ["V", "4e", 0.25, 0.5954, 0.3932], ["O", "2b", 0.25, 0.75, 0.5469], ["O", "4e", 0.25, 0.0738, 0.4841], ["O", "4e", 0.25, 0.617, 0.0757]], "relaxed_in": "r²SCAN+U (U = 1 eV on V)", "starting_structure": "a calculated one from the Open Quantum Materials Database"}, "values": {"static_permittivity": 8.66, "electronic_permittivity": 3.76, "ionic_permittivity": 4.9, "refractive_index": 1.94, "principal_refractive_indices": [1.893, 1.939, 1.983], "birefringence": 0.09, "reflectance_below_the_gap": 0.102, "electronic_polarisability_Å3_per_formula_unit": 12.2, "static_permittivity_tensor": [[8.86, 0, 0], [0, 9.5, 0], [0, 0, 7.62]], "electronic_permittivity_tensor": [[3.76, 0, 0], [0, 3.93, 0], [0, 0, 3.58]], "born_charges_e": [{"site": "Sr", "mean": 2.68, "tensor": [[2.58, 0, 0], [0, 2.42, 0], [0, 0, 3.03]]}, {"site": "V", "mean": 3.63, "tensor": [[3.72, 0, 0], [0, 4.03, -0.26], [0, 0.15, 3.13]]}, {"site": "O1", "mean": -2.39, "tensor": [[-1.37, 0, 0], [0, -4.03, 0], [0, 0, -1.77]]}, {"site": "O2", "mean": -2.11, "tensor": [[-3.28, 0, 0], [0, -2.11, -0.24], [0, -0.07, -0.95]]}, {"site": "O3", "mean": -1.66, "tensor": [[-1.05, 0, 0], [0, -1.12, 0.72], [0, 0.37, -2.81]]}], "infrared_active_frequencies_cm-1": [120, 151, 164, 168, 211, 237, 260, 282, 356, 370, 410, 507, 514, 539, 658, 659, 888, 921], "permittivity_that_each_adds": [0.01, 0.5, 0.78, 0.23, 0.12, 0.18, 0.05, 0.0, 0.02, 0.36, 0.04, 0.18, 1.07, 1.01, 0.09, 0.0, 0.03, 0.24], "other_optical_frequencies_cm-1": [82, 105, 110, 130, 183, 190, 208, 222, 256, 271, 289, 302, 313, 330, 330, 357, 377, 413, 480, 510, 544, 549, 598, 601, 725, 927, 946], "highest_polar_longitudinal_frequency_cm-1": 1015}, "ground_state": {"method": "r²SCAN+U", "program": "dft", "energy_above_hull_meV_per_atom": 0, "magnetic_order": "antiferromagnetic"}, "notes_on_the_results": {"notes": ["Of the 4.90 that the ions add to the mean permittivity, 1.07 comes from the vibration at 514 cm⁻¹ (kinetic energy 77% O and 23% V), 1.01 from that at 539 cm⁻¹ (68% O and 32% V) and 0.78 from that at 164 cm⁻¹ (56% Sr, 24% V and 20% O). The lowest vibration that adds 0.1 or more is at 151 cm⁻¹ (64% Sr, 22% V and 15% O), and adds 0.50. The polar vibrations' mean frequency, weighted by what each adds and taken over inverse squares, is 252 cm⁻¹.", "The lowest optical vibration's kinetic energy is 56% Sr, 25% V and 19% O, and the highest one's 74% O and 25% V.", "The structure's symmetry forbids piezoelectricity.", "For comparison, the crystal was relaxed again and calculated wholly in PBEsol, with a U of 2.4 eV on V. Its volume there is 0.9% smaller. That gives a mean electronic permittivity of 4.45 and a static one of 9.45, with the lowest vibration at 79 cm⁻¹. That relaxation, and any run in PBEsol with phonons or Berry phases, count in this record's times, but not in its values."]}, "run_times": {"this_property": ["r²SCAN+U finite-difference Γ-point phonons with their ground state (16 atoms, 72 k-points, spin-polarised): 15 min on 16 vCPUs (AMD EPYC).", "r²SCAN+U single point with Berry-phase polarisation, 19 runs (16 atoms, 144 k-points, spin-polarised): 51 s to 3.1 min each on 16 vCPUs (AMD EPYC), summing to 28 min.", "HSE06 single point (16 atoms, 24 k-points, spin-polarised): 1.8 min on 16 vCPUs (AMD EPYC).", "HSE06 DFPT permittivity and Born charges with their ground state (16 atoms, 24 k-points, spin-polarised): 8.5 min on 32 vCPUs (AMD EPYC).", "PBEsol+U single point, 4 runs (16 atoms, spin-polarised): from 8 s to 11 s (both of those: 36 k-points) on 4 vCPUs (AMD EPYC), summing to 36 s.", "PBEsol+U single point (16 atoms, 210 k-points, spin-polarised): 14 s on 16 vCPUs (AMD EPYC).", "PBEsol+U search for the lowest filling of the orbitals, 2 runs (16 atoms, 18 k-points, spin-polarised, light settings): 9 to 11 s each on 4 vCPUs (AMD EPYC).", "PBEsol+U relaxation (16 atoms, 36 k-points, spin-polarised, 6 steps): 10 s on 16 vCPUs (AMD EPYC).", "PBEsol+U single point with band energies, 3 runs (16 atoms, 210 k-points, spin-polarised): from 15 s (bands at 64 k-points) to 27 s (bands at 30 k-points) on 16 vCPUs (AMD EPYC), summing to 65 s.", "PBEsol+U DFPT Γ-point phonons, permittivity and Born charges with their ground state (16 atoms, 72 k-points, 144-point k-mesh for the field's response in a reduced basis, spin-polarised): 9.0 min on 16 vCPUs (AMD EPYC).", "Together these used 19 vCPU-hours."]}}